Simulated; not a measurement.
{"formula": "TiFe2", "space_group": "P6_3/mmc", "property": "dilute substitutional solute", "of": {"solute": "Mn"}, "method": {"name": "r²SCAN supercell, relaxed in a fixed cell and corrected for its strain", "program": "dft", "known_error": "In pure non-magnetic metals, plain r²SCAN missed 22 measured heats of solution by 0.13 eV on average and up to 0.5, 32 changes of volume by 0.6 Å³ and up to 3.8, with transition metals' the worst, and 18 bindings with a vacancy by 0.07 eV and up to 0.2, and all three heats at saturation were 0.3 to 0.7 eV too high; no compound was checked; no magnet was checked in this functional."}, "notes": ["One atom of Mn took the place of one of Ti or Fe in a ferrimagnetic supercell of 96 atoms that repeats every 9.7 Å, and the atoms were relaxed in the fixed cell. Each of three unlike sites was calculated.", "An element's sites are numbered in the order in which the structure lists them.", "The remaining notes are on the crystal's structure and ground state.", "A real form can lie above another if it is made at high pressure or temperature. DFT can also misrank two forms, as r²SCAN puts rutile above anatase, and hcp Co above bcc.", "r²SCAN puts the magnetic metals Cr, Fe and Co too low in energy beside many of their compounds, so one that has been made can seem unstable, most of all where that element is among its competing phases.", "r²SCAN can give a metal moments that are too large, or that the real one lacks, and can choose the wrong order."], "structure": {"cell": {"a": 4.844, "c": 7.852}, "sites": [["Ti", "4f", "1/3", "2/3", 0.0604], ["Fe", "2a", 0, 0, 0], ["Fe", "6h", 0.8311, 0.6622, 0.25]], "relaxed_in": "r²SCAN", "starting_structure": "a measured one from the Crystallography Open Database"}, "values": {"replaces": "Ti", "heat_of_solution_from_its_element_eV": -0.27, "chemical_potential_of_the_replaced_atom_for_that_heat_from_its_element_eV": -0.63, "heat_of_solution_at_saturation_eV": -0.2, "change_of_volume_Å3_per_solute_atom": -0.9, "solute_moment_μB": 3.7}, "ground_state": {"method": "r²SCAN", "program": "dft", "energy_above_hull_meV_per_atom": 7, "magnetic_order": "ferrimagnetic"}, "notes_on_the_results": {"notes": ["Its heat of solution on Ti is −0.27 eV, counted from antiferromagnetic δ-Mn (space group Im-3m, lower in r²SCAN than its usual form), so dissolving it gives off heat. That is for the growth of the host that favours the solute most, with a chemical potential, counted from the element at 0 K, of −0.63 eV for Ti, in equilibrium with elemental Fe. The heat would be −0.05 eV on Fe2 and 0.02 eV on Fe1, in the growth that favours each. So those differences needn't be site preferences. The Mn prefers the site of Ti to that of Fe2 by 0.39 eV where the host is grown poorest in Ti, and the site of Fe2 to that of Ti by 0.13 eV where it is poorest in Fe. At saturation the heat on Ti is −0.20 eV, with chemical potentials, counted from the elements at 0 K, of −0.07 eV for Mn and −0.63 eV for Ti, in equilibrium with solid TiMnFe₄ from Alexandria. That heat depends on how stable solid TiMnFe₄ really is, for which only a predicted structure was used. With little or no cost even then, it may dissolve far beyond the dilute limit, or form a compound that isn't listed.", "With the Mn on Ti, relaxing moves the nearest atoms: 12 Fe by under 0.01 Å; 4 Ti by 0.08 Å inwards. The Mn stays on the site, and as nearest neighbours has 12 Fe at 2.80 to 2.84 Å and 4 Ti at 2.88 Å. By the cell's stress and the host's bulk modulus, each atom of Mn would shrink the crystal by 0.9 Å³, or 7% of a mean atom's volume. The Mn has a moment of 3.69 μB, along the host's. It changes the crystal's net moment by +4.97 μB.", "On Fe2 the Mn would change the volume by +1.3 Å³, has a moment of 2.72 μB along the host's, and has 6 Fe at 2.41 to 2.47 Å and 6 Ti at 2.80 to 2.83 Å. On Fe1 it would change the volume by +1.2 Å³, has a moment of 2.82 μB along the host's, and has 6 Fe at 2.45 Å and 6 Ti at 2.82 Å.", "No site between the atoms was calculated. Each cell was relaxed again after the Mn had been pushed 0.3 Å off its place, so that no symmetry could hold it. That gained no more than 0.02 eV. A lower form may still have been missed. Zero-point motion and the entropy of vibrations are left out.", "The remaining notes are on the crystal's structure and ground state.", "The crystal lies 7 meV per atom above another structure of this formula, one built by analogy in space group Fd-3m."]}, "run_times": {"this_property": ["Choice of a supercell: 2 s on 16 vCPUs (AMD EPYC).", "r²SCAN single point (12 atoms, 1,152 k-points, spin-polarised): 63 s on 4 vCPUs (Intel Xeon 6975P-C).", "r²SCAN single point, 11 runs (spin-polarised): from 19 s (12 atoms, 1,152 k-points) to 12 min (96 atoms, 144 k-points) on 16 vCPUs, summing to 53 min.", "r²SCAN relaxation in a fixed cell, 9 runs (96 atoms, 18 k-points, spin-polarised): from 92 s (4 steps) to 16 min (5 steps) on 16 vCPUs (Intel Xeon), summing to 59 min.", "Together these used 30 vCPU-hours.", "Its runs, timed or not, include those on the perfect crystal, but not any shared ones behind its elements' energies and its competing phases."]}}